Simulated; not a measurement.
{"formula": "YGaO3", "space_group": "P6_3cm", "property": "Seebeck coefficient against doping and temperature", "of": {"carriers": "electrons"}, "method": {"name": "Boltzmann equation at a constant relaxation time, on r²SCAN's bands with spin–orbit coupling", "program": "The DFT code and BoltzTraP2 26.3.1", "known_error": "In our only tests with gaps over 1 eV in r²SCAN, on three oxides and TiCoSb, whose gaps reach 2.2 eV, it fell short of all 14 measured coefficients, typically by a third. Our checks add no k-points between the lines that a note describes, so a value can occasionally be off by several times what they show, above all where many bands cross near an edge, as in a supercell."}, "notes": ["Each mass is that of one parabolic band with as many electrons and the same conductivity or Seebeck coefficient.", "The values without an axis are for grains of all orientations side by side.", "While one sign of carrier conducts, the coefficient depends on how the relaxation time changes with energy, and not on its length. The second set of values has scattering in proportion to the density of states, which in doped crystals missed measurements by more, nearly always falling short, and sometimes had the wrong sign.", "The highest power factor is sought among the dopings of 10¹⁷ to 10²¹ per cm³ that give the coefficient the carriers' own sign, and leave the Fermi level within 0.5 eV of the gap.", "Doping only moves the Fermi level in the static crystal's bands, which is crude at 10²¹ per cm³. Phonon drag and polarons are left out, and whether the crystal can be so doped or so heated isn't calculated.", "The remaining notes are on the crystal's structure and ground state.", "A real form can lie above another if it is made at high pressure or temperature. DFT can also misrank two forms, as r²SCAN puts rutile above anatase, and hcp Co above bcc.", "The gap in r²SCAN is typically 20 to 30% too narrow, by our tests."], "caution": "The crystal's structure or ground state is in some doubt; see the notes after the results.", "values": {"net_doping_per_cm3": [1e+18, 1e+19, 1e+20, 1e+21], "seebeck_coefficient_microvolt_per_K": {"300 K": [-378, -190, -57, null], "600 K": [-468, -274, -107, null], "900 K": [-522, -326, -147, null]}, "seebeck_coefficient_with_scattering_by_density_of_states_microvolt_per_K": {"300 K": [-332, -149, -34, null], "600 K": [-419, -227, -70, null], "900 K": [-471, -275, -102, null]}, "seebeck_coefficient_by_axis_microvolt_per_K": {"a": {"300 K": [-378, -190, -57, null], "600 K": [-469, -274, -108, null], "900 K": [-523, -327, -148, null]}, "c": {"300 K": [null, null, null, null], "600 K": [-468, -273, -106, null], "900 K": [-521, -324, -145, null]}}, "conductivity_over_relaxation_time_1e18_per_ohm_m_s": {"300 K": [0.068, 0.67, 6.3, null], "600 K": [0.065, 0.65, 6.1, null], "900 K": [0.063, 0.62, 6.0, null]}, "conductivity_over_relaxation_time_by_axis_1e18_per_ohm_m_s": {"a": {"300 K": [0.071, 0.71, 6.6, null], "600 K": [0.069, 0.68, 6.5, null], "900 K": [0.066, 0.66, 6.3, null]}, "c": {"300 K": [null, null, null, null], "600 K": [0.058, 0.58, 5.4, null], "900 K": [0.056, 0.55, 5.3, null]}}, "fermi_level_above_the_conduction_band_bottom_eV": {"300 K": [-0.05, 0.02, 0.18, null], "600 K": [-0.15, -0.02, 0.17, null], "900 K": [-0.28, -0.09, 0.15, null]}, "conductivity_mass_in_electron_masses": {"300 K": [0.42, 0.42, 0.45, null], "600 K": [0.43, 0.43, 0.46, null], "900 K": [0.45, 0.45, 0.47, null]}, "seebeck_mass_in_electron_masses": {"300 K": [0.41, 0.41, 0.42, null], "600 K": [0.41, 0.41, 0.42, null], "900 K": [0.42, 0.42, 0.43, null]}, "highest_power_factor_over_relaxation_time_1e10_W_per_m_K2_s": {"300 K": 2.6, "600 K": null, "900 K": 13}, "doping_at_that_power_factor_per_cm3": {"300 K": 2e+19, "600 K": null, "900 K": 1e+20}, "seebeck_coefficient_at_that_power_factor_microvolt_per_K": {"300 K": -133, "600 K": null, "900 K": -137}, "gap_of_these_bands_eV": 3.67}, "structure": {"cell": {"a": 6.052, "c": 11.622}, "sites": [["Y", "2a", 0, 0, 0], ["Y", "4b", "1/3", "2/3", 0.0409], ["Ga", "6c", 0.3343, 0, 0.2743], ["O", "2a", 0, 0, 0.2957], ["O", "4b", "1/3", "2/3", 0.2566], ["O", "6c", 0.3071, 0, 0.1124], ["O", "6c", 0.3591, 0, 0.4353]], "relaxed_in": "r²SCAN", "starting_structure": "a calculated one from the Materials Project"}, "ground_state": {"method": "r²SCAN", "program": "dft", "energy_above_hull_meV_per_atom": 38, "magnetic_order": "none"}, "notes_on_the_results": {"notes": ["The bands have a gap of 3.67 eV, against a gap of 3.68 eV without spin–orbit coupling.", "Within 0.3 eV of their bottom, the conduction bands have minima at Γ (one valley).", "The sums count the calculated bands' states within 1.2 eV of the band edges, with BoltzTraP2's limit on the Fermi function's argument (fd._FD_XMAX) set to 60. For the second set, our script finds the mean squared velocity at each energy in bins of 0.005 meV, on up to eight randomly shifted k-meshes.", "BoltzTraP2 interpolated the bands from 135 k-points that symmetry leaves distinct, and misses further points near the edges by about 6 meV. The crystal's lattice planes lie up to 11.6 Å apart, so each k-point near a band edge was put on a line of 16 across the zone, at right angles to those planes. As a check, the sums were repeated with lines of half as many, and with a Fourier series that is smoother from one line to the next, each time with other random shifts. That changes the given tables of Seebeck coefficients and conductivities by 5% or less, with a coefficient's size taken as at least 86 μV/K and at most 500. Any that it changes by over 5%, or doesn't give, is null, as is an axis's coefficient wherever its conductivity is. So is any mass or power factor that rests on one, or itself changes by over 10%, or whose best doping isn't settled.", "A Seebeck coefficient is also null where the Fermi level would lie over 0.5 eV beyond the gap, which wasn't calculated.", "The remaining notes are on the crystal's structure and ground state.", "Another structure of this formula, one built by analogy in space group Pnma, lies 7 meV per atom below the crystal."]}, "run_times": {"this_property": ["r²SCAN+SOC single point with band energies, 3 runs (30 atoms, 32 k-points): from 31 s (bands at 21 k-points) to 4.2 min (bands at 96 k-points) on 16 vCPUs, summing to 6.1 min.", "BoltzTraP2, band interpolation and Boltzmann transport, 3 runs (30 atoms, 48 bands): from 70 s (75 irreducible k-points) to 84 s (135 irreducible k-points) on 4 vCPUs (Intel Xeon), summing to 3.9 min.", "BoltzTraP2, band interpolation and search for valleys (30 atoms, 48 bands, 45 irreducible k-points): 3 s on 4 vCPUs (AMD EPYC).", "Together these used 1.9 vCPU-hours."]}}